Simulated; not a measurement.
{"formula": "Nb2PdPt9", "space_group": "P4/mmm", "property": "optical response and colour of a metal", "method": {"name": "r²SCAN", "program": "dft", "known_error": "In our tests on 21 metals, its reflectance near 633 nm missed the measured one by 4 percentage points in the median, but by 19 to 28 in copper, TiN and AuAl₂, and in an earlier test by 38 in VN."}, "notes": ["The spectrum is that of independent particles, without local fields or spin–orbit coupling. The free electrons' damping isn't calculated, but taken as 0.1 eV. The transitions between bands are smeared by 0.1 eV, and their lifetimes, which would smooth peaks and dips, are left out.", "A reflectance is a flat surface's at normal incidence, and the colour is that of its mirror reflection in daylight. They and ε are means over polarisations. The film is free-standing and has that mean ε, and the sunlight is AM1.5G. The sphere is far smaller than the wavelength, and a value for a range is a mean over photon energy.", "The lowest plasmon is taken as the first energy at which ε₁ rises through zero with an ε₂ under 2, or under 5 if that zero is sharp."], "structure": {"cell": {"a": 3.964, "c": 11.848}, "sites": [["Nb", "2g", 0, 0, 0.3244], ["Pd", "1a", 0, 0, 0], ["Pt", "1c", 0.5, 0.5, 0], ["Pt", "2e", 0, 0.5, 0.5], ["Pt", "2h", 0.5, 0.5, 0.3366], ["Pt", "4i", 0, 0.5, 0.1717]], "relaxed_in": "r²SCAN", "starting_structure": "a calculated one from the Alexandria database"}, "values": {"unscreened_plasma_energy_of_free_electrons_eV": 3.54, "least_unscreened_plasma_energy_over_polarisations_eV": 2.45, "polarisation_of_plasmon_and_onset": "across c", "lowest_plasmon_eV": null, "interband_onset_eV": null, "reflectance_percent": {"450 nm": 61, "550 nm": 63, "633 nm": 65, "650 nm": 65}, "permittivity_at_633_nm": {"ε1": -3.4, "ε2": 43}, "interband_ε2": {"0.5 eV": 50, "0.75 eV": 51, "1 eV": 57, "1.25 eV": 59, "1.5 eV": 50, "2 eV": 40, "3 eV": 26, "5 eV": 6.8}, "plasmonic_quality_−ε1/ε2_at_633_nm": 0.08, "colour_CIELAB": {"L*": 84, "a*": 1, "b*": 1, "C*": 2}, "sunlight_absorbed_by_an_opaque_piece_percent": 35, "daylight_through_a_10_nm_film_percent": 12, "width_of_hyperbolic_range_eV": 0.0, "absorption_of_a_small_sphere_in_water_um2_per_um3": {"400 to 700 nm": 8.5, "700 to 1350 nm": 2.6}, "mean_interband_ε2_from_800_to_2500_nm": 54}, "ground_state": {"method": "r²SCAN", "program": "dft", "energy_above_hull_meV_per_atom": 6, "magnetic_order": "none"}, "notes_on_the_results": {"notes": ["The free electrons' plasma energy is 3.54 eV (4.0 across c and 2.5 along c). The plasmon is given for light polarised across c, where the crystal conducts best. That polarisation's ε₁ first rises through zero at 0.56 eV, but with an ε₂ of 58 that is too damped to count as a plasmon. That polarisation has no plasmon up to 24 eV.", "Up to 8 eV, the mean ε₂ of the transitions between bands has a local peak of 59 at 1.2 eV. For light polarised across c, the ε₂ of the transitions between bands is already over 1 at 0.3 eV, the lowest energy that is looked at, so no onset is given.", "At 633 nm, depending on the polarisation, it reflects 62% across c and 72% along c, a contrast of 9 points by the unrounded values.", "The absorption of a small sphere of it in water has no strong, clear peak between 0.5 and 5 eV, but rises to 72 μm² per μm³ by 5 eV. The sphere's plasmon needs ε₁ near −3.5 and a small ε₂.", "From 1.39 eV to 1.77 eV, ε₁ is negative for one polarisation and positive for another, and that is the widest of several such stretches. But to count as hyperbolic it has to be larger in size than ε₂ in both, and no such range is 0.05 eV wide. Within that stretch it comes nearest at 1.56 eV, where ε is −2.3 + 42i across c and 12 + 58i along c."]}, "run_times": {"this_property": ["r²SCAN single point with independent-particle optics (12 atoms, 324 k-points, 162-point k-mesh for the optics, 221 bands, k·p interpolation between the k-points): 3.0 min on 4 vCPUs (AMD EPYC)."]}}